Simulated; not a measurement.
{"formula": "Cd3ZnO4", "space_group": "Pmn2_1", "property": "point defect", "of": {"defect": "interstitial O"}, "method": {"name": "HSE06 supercell at one k-point, with the atoms held where r²SCAN left them after a search in PBEsol, and corrected for its size", "program": "VASP 6.6.1, with our DFT code for the band gap and the permittivities, and pydefect 0.10.1 for the correction"}, "notes": ["Charges from +2 to −2 were calculated, in a supercell of 64 atoms whose images lie 10.9 Å apart. There, at one mean-value k-point, away from Γ, VASP relaxed 20 defect structures with PBEsol, and then, with r²SCAN, the best at each charge that the defect held. A relaxation stops, often at its first step in the second functional, once it is predicted to gain under 4 meV more in the first or 8 meV in the second, and that gain is counted. One that runs out of steps may have up to 50 meV left. The size correction (after Kumagai and Oba) uses a static permittivity of 10.8 to 11.8 by axis, from our DFT code's perturbation theory with r²SCAN. That functional gives this crystal a direct gap of only 0.27 eV, so the permittivity is a rough one, from a coarse k-mesh that avoids the points of high symmetry.", "Each charge's spin was chosen at a k-point that splits degenerate levels, and in PBEsol unless another came close there, so a higher one may be the true one. Only its likeliest places were calculated, so a lower one may have been missed. Only the nearest neighbours are listed, so longer bonds may be left out.", "The remaining notes are on the crystal's structure and ground state.", "The gap of an oxide of Zn, Cd, In or tetravalent Sn in r²SCAN is often half the real one."], "caution": "Some of these results are doubtful; see the notes after them.", "values": {"host_band_gap_eV": 1.3, "stable_charges": [1, 0], "transition_levels": [{"charges": "+1/0", "above_valence_band_eV": 0.77, "below_conduction_band_eV": 0.53}]}, "structure": {"cell": {"a": 7.052, "b": 6.117, "c": 5.57}, "sites": [["Cd", "2a", 0, 0.1581, 0], ["Cd", "4b", 0.2477, 0.3307, 0.498], ["Zn", "2a", 0, 0.8292, 0.4963], ["O", "2a", 0, 0.1361, 0.6028], ["O", "2a", 0, 0.8259, 0.1433], ["O", "4b", 0.233, 0.6771, 0.6003]], "relaxed_in": "r²SCAN", "starting_structure": "a calculated one from the Alexandria database"}, "ground_state": {"method": "r²SCAN", "program": "our DFT code", "energy_above_hull_meV_per_atom": 62, "magnetic_order": "none"}, "notes_on_the_results": {"notes": ["VASP then ran HSE06 on three of the defect's structures and on the perfect cell, with the atoms held. Those are the states that were stable in r²SCAN or might become so, and the hybrid hasn't tested any other charge. The valence-band top is the perfect cell's highest level, moved by r²SCAN's step from its k-point to the true top, and the gap of 1.3 eV is HSE06's by our DFT code.", "As the Fermi level rises through the gap, the defect's charge goes from +1 to 0. (+1/0) lies 0.77 eV above the valence-band top and 0.53 eV below the conduction-band bottom. No negative state was found to be stable in the gap.", "Counting from the valence-band top, the study from r²SCAN's energies, in the same gap, has (+1/0) at 0.78 eV.", "At a charge of 0, it has 1 O at 1.50 Å, and one O atom has moved 0.8 Å away from it. At a charge of +1, with one unpaired electron and 87% of the atoms' spin on two O, it has 1 O at 1.37 Å.", "At a charge of +1, HSE06 leaves a force of 1.8 eV/Å, net of any in the perfect cell, on an atom, so that state might gain up to some tenths of an eV by relaxing."], "on_the_method": {"known_error": "This sort of defect wasn't checked systematically, but donors' levels deeper than 0.1 eV were 0.3 eV from measured ones on average, and anion vacancies' 0.5 eV."}}, "run_times": {"this_property": ["Our DFT code, r²SCAN single point (16 atoms, 48 k-points): 9 s on 4 vCPUs (AMD EPYC 9R45).", "Our DFT code, HSE06 single point (16 atoms, 64 k-points): 3.6 min on 16 vCPUs (AMD EPYC 7R43).", "Our DFT code, r²SCAN single point with band energies (16 atoms, 72 k-points, bands at 4 k-points): 23 s on 4 vCPUs (Intel Xeon 6975P-C).", "Our DFT code, r²SCAN DFPT permittivity and Born charges with their ground state (16 atoms, 36 k-points): 8.4 min on 4 vCPUs (AMD EPYC 9R45).", "Our DFT code, r²SCAN DFPT Γ-point phonons with their ground state (16 atoms, 36 k-points): 23 min on 16 vCPUs (AMD EPYC).", "pydefect, finite-size charge corrections, 19 runs: 2 to 4 s each on 4 vCPUs, summing to 49 s.", "Its runs, timed or not, include those on the perfect crystal, and the semilocal search for the defect's structures."]}}